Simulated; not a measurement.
{"formula": "Rb2MnSnBr6", "space_group": "Fm-3m", "property": "electric field gradients and quadrupole couplings", "method": {"name": "r²SCAN+U+rVV10 (U = 1.7 eV on Mn)", "program": "dft", "known_error": "In our tests on 74 crystals, none a known magnet or with a U, 83 quadrupole couplings lay typically 10% from the measured ones, but small ones can be far off, and in four salts with nearly degenerate d orbitals Fe's Mössbauer splittings were mostly 1.6 to 3 times too large."}, "notes": ["The gradients are for atoms at rest. Vzz is the tensor's principal value of largest size. A coupling is the size of eQVzz/h, for the isotope's tabulated quadrupole moment Q (Stone, IAEA, INDC(NDS)-0833, 2021).", "Spin–orbit coupling is left out, which can move the gradients at and beside Sn. In our tests it moved some heavy elements' by next to nothing, and Bi's in Bi₂Se₃ by over half.", "The gradients are those of the magnetic state, whose order, uneven filling of the orbitals or slight distortion can give a site a gradient or an asymmetry that the structure's symmetry forbids. Where it makes a site's atoms differ, the largest is given. An NQR line leaves out the hyperfine field of that order, which would split it.", "The remaining notes are on the crystal's structure and ground state.", "In our tests on five chlorides and bromides, the gap in r²SCAN with a U was up to 1.5 eV too narrow.", "r²SCAN+U+rVV10 can choose the wrong magnetic order, or give one to a crystal that really has none."], "values": {"sites": {"Rb": {"Vzz_1e21_V_per_m2": 0.0}, "Mn": {"Vzz_1e21_V_per_m2": 0.0}, "Sn": {"Vzz_1e21_V_per_m2": -0.23, "asymmetry": 0.0}, "Br": {"Vzz_1e21_V_per_m2": 21.1, "asymmetry": 0.0, "Vzz_axis": "along ⟨100⟩ (along its bonds to Mn and Sn)", "isotope": "79Br", "quadrupole_coupling_size_MHz": 158, "highest_NQR_line_MHz": 78.9}}}, "structure": {"cell": {"a": 11.086}, "sites": [["Rb", "8c", 0.25, 0.25, 0.25], ["Mn", "4a", 0, 0, 0], ["Sn", "4b", 0.5, 0.5, 0.5], ["Br", "24e", 0.2395, 0, 0]], "relaxed_in": "r²SCAN+U+rVV10 (U = 1.7 eV on Mn)", "starting_structure": "a calculated one from the Open Quantum Materials Database"}, "ground_state": {"method": "r²SCAN+U+rVV10", "program": "dft", "energy_above_hull_meV_per_atom": 49, "magnetic_order": "antiferromagnetic"}, "notes_on_the_results": {"notes": ["Among the atoms of Br, Vzz lies along 3 different directions.", "By Löwdin's projections, Br's p orbital along the axis of Vzz holds 1.72 electrons, and the two across it 1.94 each on average. These counts move charge from anions to cations, so they compare only between sites with like neighbours, and to about 0.03 electron. In our tests such counts followed large changes of a gradient, but not always those of about 10%."]}, "run_times": {"this_property": ["r²SCAN+U+rVV10 single point with electric field gradients (20 atoms, 64 k-points, spin-polarised): 27 s on 16 vCPUs (Intel Xeon).", "r²SCAN+U+rVV10 single point (20 atoms, 64 k-points, spin-polarised): 69 s on 16 vCPUs (Intel Xeon).", "Together these used 26 vCPU-minutes."]}}